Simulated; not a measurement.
{"formula": "ZnO", "space_group": "R3m", "property": "band gap", "method": {"name": "HSE06, without phonons or spin–orbit coupling, but for the values that name the coupling", "program": "dft", "known_error": "In our tests on 31 oxides and halides of Zn, Cd, Ga, In, Ge, Sn or Sb, HSE06's gap was nearly always narrower than the measured one, by 0.55 eV on average."}, "structure": {"cell": {"a": 3.226, "c": 31.421}, "sites": [["Zn", "3a", 0, 0, 0], ["Zn", "3a", 0, 0, 0.1666], ["Zn", "3a", 0, 0, 0.4167], ["Zn", "3a", 0, 0, 0.5832], ["O", "3a", 0, 0, 0.0629], ["O", "3a", 0, 0, 0.2294], ["O", "3a", 0, 0, 0.4795], ["O", "3a", 0, 0, 0.6461]], "relaxed_in": "r²SCAN", "starting_structure": "a calculated one from the Open Quantum Materials Database"}, "values": {"band_gap_eV": 2.46, "gap_type": "direct", "valence_top_at": "Γ", "conduction_bottom_at": "Γ", "least_direct_gap_eV": 2.46, "band_gap_with_spin_orbit_eV": 2.43}, "measured": ["Measured on ZnO (P63mc): band gap 3.37 eV (powder, 10 K, photoluminescence).", "Measured on ZnO (adamantine, P63mc): band gap 3.3 eV (300 K).", "Measured on ZnO (hexagonal, P63mc): band gap 3.3 eV.", "Measured on ZnO (wurtzite, P63mc): band gap 3.4 eV (300 K).", "Measured on ZnO (wurtzite, P63mc): band gap 3.2 eV."], "ground_state": {"method": "r²SCAN", "program": "dft", "energy_above_hull_meV_per_atom": 0, "band_gap_eV": 1.18, "magnetic_order": "none"}, "notes_on_the_results": {"notes": ["The gap with spin–orbit coupling is HSE06's, less the 0.03 eV that the coupling takes from the gap in r²SCAN on this structure."]}, "run_times": {"this_property": ["HSE06 single point with band energies (8 atoms, 169 k-points, bands at 1 k-point): 16 s on 16 vCPUs (AMD EPYC).", "r²SCAN+SOC single point with band energies (8 atoms, 98 k-points, with a search for the band edges over many further k-points): 13 s on 16 vCPUs (AMD EPYC).", "Together these used 7.7 vCPU-minutes.", "Of these, the runs added for a study of the band edges with spin–orbit coupling (methods run: r²SCAN+SOC) used 3.5 vCPU-minutes.", "A calculation may also rest on runs that weren't added for it."]}}